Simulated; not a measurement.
{"formula": "AgBiCr4O14", "space_group": "I4", "property": "elastic stiffness", "method": {"name": "r²SCAN, from the stresses under small strains with the atoms relaxed, at 0 K", "program": "dft", "known_error": "In our tests of r²SCAN on semiconductors and insulators without moments, the bulk modulus was typically 6% from the measured one (167 crystals), and the shear modulus 4%, mostly too high (57)."}, "notes": ["The values leave out spin–orbit coupling.", "The remaining notes are on the crystal's structure and ground state.", "With spin–orbit coupling a gap in r²SCAN is usually too narrow, so it needn't be nearer the real one than the gap without."], "caution": "Some of these results are doubtful; see the notes after them.", "structure": {"cell": {"a": 8.535, "c": 8.06}, "sites": [["Ag", "2a", 0, 0, -0.0071], ["Bi", "2a", 0, 0, 0.411], ["Cr", "8c", 0.1205, 0.3379, 0.7105], ["O", "4b", 0, 0.5, 0.1858], ["O", "8c", 0.0723, 0.246, 0.8743], ["O", "8c", 0.0994, 0.2255, 0.5492], ["O", "8c", 0.103, 0.8016, 0.223]], "relaxed_in": "r²SCAN", "starting_structure": "a measured one from the Crystallography Open Database"}, "values": {"bulk_modulus_GPa": null, "shear_modulus_GPa": null, "young_modulus_GPa": null, "poisson_ratio": null, "elastically_stable": null, "elastic_constants_GPa": null, "density_g_per_cm3": 4.24}, "ground_state": {"method": "r²SCAN", "program": "dft", "energy_above_hull_meV_per_atom": 0, "magnetic_order": "none"}, "notes_on_the_results": {"notes": ["A strain of about 1% moves atoms by up to 0.30 Å, too far for the stresses to be taken as linear in it, so there are no reliable elastic constants. The crystal is very soft along that motion, or unstable. Atoms of the site O3, counting that element's sites in the structure's order, move furthest, one of them roughly along [1−11], under the strain ε₁ = −1% (x along a and y in the plane of a and b).", "A linear fit to the stresses all the same gives, in GPa, C₁₁ = 73.4, C₁₂ = 39.7, C₁₃ = 33.0, C₃₃ = 52.6, C₄₄ = 13.7, C₆₆ = 15.9, C₁₆ = −5.0 (atoms relaxed under strains of about 1%, x along a and y in the plane of a and b). Hill's mean of those gives a bulk modulus of 44.6 GPa and a shear modulus of 14.5 GPa. These numbers may be far off, and don't count as results.", "The remaining notes are on the crystal's structure and ground state.", "Without spin–orbit coupling, a wide gap in r²SCAN of an oxide of Bi is typically within about 10% of the measured edge of absorption."]}, "run_times": {"this_property": ["r²SCAN relaxation in a fixed cell for the elastic constants, 4 runs (20 atoms, 4×4×4 k-mesh): from 92 s (14 steps) to 4.2 min (21 steps) on 16 vCPUs (AMD EPYC), summing to 12 min."]}}